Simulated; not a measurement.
{"formula": "Nb2Co3Zn", "space_group": "P6_3/mmc", "property": "electric field gradients and quadrupole couplings", "method": {"name": "r²SCAN", "program": "dft", "known_error": "In our tests on 74 crystals, none a known magnet or with a U, 83 quadrupole couplings lay typically 10% from the measured ones, but small ones can be far off, and in four salts with nearly degenerate d orbitals Fe's Mössbauer splittings were mostly 1.6 to 3 times too large."}, "notes": ["The gradients are for atoms at rest. Vzz is the tensor's principal value of largest size. A coupling is the size of eQVzz/h, for the isotope's tabulated quadrupole moment Q (Stone, IAEA, INDC(NDS)-0833, 2021).", "The gradients are those of the magnetic state, whose order, uneven filling of the orbitals or slight distortion can give a site a gradient or an asymmetry that the structure's symmetry forbids. Where it makes a site's atoms differ, the largest is given. An NQR line leaves out the hyperfine field of that order, which would split it.", "The remaining notes are on the crystal's structure and ground state.", "r²SCAN puts the magnetic metals Cr, Fe and Co too low in energy beside many of their compounds, so one that has been made can seem unstable, most of all where that element is among its competing phases.", "r²SCAN can give a metal moments that are too large, or that the real one lacks, and can choose the wrong order."], "caution": "Some of these results are doubtful; see the notes after them.", "values": {"sites": {"Nb": {"Vzz_1e21_V_per_m2": -3.13, "asymmetry": 0.0, "Vzz_axis": "along c (towards a neighbouring Nb)", "isotope": "93Nb", "quadrupole_coupling_size_MHz": 24.3, "highest_NQR_line_MHz": 4.04}, "Co": {"Vzz_1e21_V_per_m2": -1.44, "asymmetry": 0.54, "isotope": "59Co", "quadrupole_coupling_size_MHz": 14.6, "highest_NQR_line_MHz": 3.03}, "Zn": {"Vzz_1e21_V_per_m2": -2.31, "asymmetry": 0.0, "isotope": "67Zn", "quadrupole_coupling_size_MHz": 6.81, "highest_NQR_line_MHz": 2.04}}}, "structure": {"cell": {"a": 4.815, "c": 8.112}, "sites": [["Nb", "4f", "1/3", "2/3", 0.068], ["Co", "6h", 0.8283, 0.6566, 0.25], ["Zn", "2a", 0, 0, 0]], "relaxed_in": "r²SCAN", "starting_structure": "a calculated one from the Alexandria database"}, "ground_state": {"method": "r²SCAN", "program": "dft", "energy_above_hull_meV_per_atom": 68, "magnetic_order": "ferromagnetic"}, "notes_on_the_results": {"notes": ["By Löwdin's projections, Nb's d orbitals hold 4.57 electrons, and dxy + dx²−y² − (dxz + dyz)/2 − dz² is +0.01, with z along the axis of Vzz. These counts move charge from anions to cations, so they compare only between sites with like neighbours, and to about 0.03 electron. A positive imbalance makes Vzz more positive, but uneven p orbitals, which aren't counted, often outweigh it.", "At Co and Zn, a coarser mesh of k-points may change the gradient by up to a quarter, or by 0.04 × 10²¹ V/m² where it is small."]}, "run_times": {"this_property": ["r²SCAN single point with electric field gradients, 2 runs (12 atoms, spin-polarised): 13 s (600 k-points) and 38 s (1,352 k-points) on 16 vCPUs.", "r²SCAN single point (12 atoms, 600 k-points, spin-polarised): 33 s on 16 vCPUs (Intel Xeon).", "Together these used 22 vCPU-minutes."]}}